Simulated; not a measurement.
{"formula": "Sr2Mn2O4Se", "space_group": "Pnma", "property": "band gap and magnetic moments under pressure", "method": {"name": "r²SCAN, from cells of slightly less and more volume with the shape and atoms relaxed, at 0 K", "program": "dft", "known_error": "In our tests of r²SCAN on nine mostly stiff crystals without moments, the gap's dE/d ln V was on average 1.0 eV from the measured one and its dE/dP 7 meV per GPa, though a soft crystal's error per GPa can be many times that, and those tests say nothing of a magnet's slopes."}, "notes": ["The remaining notes are on the crystal's structure and ground state.", "r²SCAN can choose the wrong magnetic order, or give one to a crystal that really has none."], "caution": "Some of these results are doubtful; see the notes after them.", "structure": {"cell": {"a": 9.435, "b": 10.341, "c": 6.287}, "sites": [["Sr", "8d", 0.13, 0.0495, 0.2309], ["Mn", "4c", 0.1168, 0.25, 0.7196], ["Mn", "4c", 0.3786, 0.25, 0.5359], ["O", "8d", 0.0235, 0.1286, 0.8943], ["O", "8d", 0.2304, 0.1267, 0.5733], ["Se", "4c", 0.3888, 0.25, 0.1013]], "relaxed_in": "r²SCAN", "starting_structure": "a calculated one from the Materials Project"}, "values": {"gap_slope_with_pressure_meV_per_GPa": 2.4, "gap_slope_with_log_volume_eV": -0.18, "least_direct_gap_slope_with_log_volume_eV": -0.18, "log_moment_slope_with_log_volume": 0.16, "hydrostatic_bulk_modulus_GPa": 75.5}, "ground_state": {"method": "r²SCAN", "program": "dft", "energy_above_hull_meV_per_atom": 0, "band_gap_eV": 1.53, "magnetic_order": "antiferromagnetic"}, "notes_on_the_results": {"notes": ["With 2% less and more volume (steps of 0.02 in ln V), and the shape and atoms relaxed, in the same magnetic order, the pressure changes by +1.57 and −1.45 GPa, which is a bulk modulus of 75.5 GPa. Each 1% of volume changes a by 0.33%, b by 0.33% and c by 0.34%.", "The r²SCAN gap changes by +3 meV when squeezed and by −5 meV when stretched, so dE/d ln V is −0.18 eV and dE/dP is 2.4 meV per GPa.", "The gap stays direct, so the least direct gap has nearly the same slope.", "The integral of the spin density's size, which is 0.87 μB per atom, changes by −0.31% when squeezed and by +0.32% when stretched, so d ln m/d ln V is 0.16.", "A slope of under 1 eV in the volume is within the method's error, so even its sign is unsure.", "The remaining notes are on the crystal's structure and ground state.", "Without a U, the gap in r²SCAN of a compound with moments on an open d shell can be several times too narrow."]}, "run_times": {"this_property": ["r²SCAN relaxation in a fixed cell, 6 runs (36 atoms, 60 k-points, spin-polarised): from 1.8 min (1 step) to 3.6 min (4 steps) on 16 vCPUs (AMD EPYC), summing to 16 min.", "r²SCAN single point with band energies, 3 runs (36 atoms, 60 k-points, bands at 69 k-points, spin-polarised): 2.6 to 3.2 min each on 16 vCPUs (AMD EPYC), summing to 8.8 min.", "Together these used 6.6 vCPU-hours."]}}